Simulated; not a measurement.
{"formula": "PtIn3", "space_group": "Cmcm", "property": "Bader charges", "method": {"name": "r²SCAN, with Bader's analysis of the density", "program": "our DFT code", "known_error": "In our tests on over 100 crystals, our DFT code's and VASP's mean charges of an element differed by 0.01 e in the median, and by about 0.3 e at most, in perchlorates, where our DFT code's match a calculation with all the electrons."}, "notes": ["Sites are numbered by element in the order of the structure's list, and are given only where an element's atoms differ by 0.05 e or more.", "A Bader charge is not an oxidation state: in a salt it's usually smaller, and in an alloy it also counts how the atoms share the space.", "Our own script averages the atoms' charges, and gives any maximum of the density on a bond between two like atoms of a non-metal or metalloid to those atoms.", "Electrons between the atoms, as in an electride, count as an atom's unless the density has a maximum there.", "The values leave out spin–orbit coupling."], "values": {"mean_charges_e": {"Pt": -1.32, "In": 0.44}, "charges_of_unlike_sites_e": {"In1": 0.56, "In2": 0.38}, "mean_basin_volumes_Å3": {"Pt": 24.2, "In": 20.7}}, "structure": {"cell": {"a": 4.077, "b": 9.732, "c": 8.695}, "sites": [["Pt", "4c", 0, 0.2196, 0.25], ["In", "4c", 0, 0.9316, 0.25], ["In", "8f", 0, 0.359, 0.5465]], "relaxed_in": "r²SCAN", "starting_structure": "a calculated one from the Alexandria database"}, "ground_state": {"method": "r²SCAN", "program": "our DFT code", "energy_above_hull_meV_per_atom": 51, "magnetic_order": "none"}, "notes_on_the_results": {"notes": ["The remaining notes are on the crystal's structure and ground state.", "The crystal's relaxation began in space group P2_1/m with 8 atoms in the primitive cell, and ended within 0.03 Å of the higher symmetry of space group Cmcm."]}, "run_times": {"this_property": ["Our DFT code, r²SCAN single point with Bader charges (8 atoms, 520 k-points): 11 s on 16 vCPUs (AMD EPYC)."]}}